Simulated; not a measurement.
{"material": "amorphous Si₇₀B₁₈K₁₂ oxide", "family": "silicate glasses and oxynitrides", "design": {"base": "Si", "second": "B", "second_percent": 18, "third": "K", "third_percent": 12, "fourth": null, "fourth_percent": 0, "nitrogen": 0}, "nominal_atomic_percent": {"B": 6.59, "K": 4.4, "O": 63.37, "Si": 25.64}, "method": "One cell of this glass, which learned potentials quenched from the melt and DFT then relaxed. One cell's values scatter about the glass's. Springs kept the hot anions from pairing. So fast a quench leaves more disorder than a real glass has, and the composition may really crystallise or unmix. VASP then calculated the cells in r²SCAN+rVV10 at one k-point, without spin. A cell counts as relaxed if no force is over 0.15 eV/Å. A learned potential proposes how the ions follow a strain or a field, and directions in which it slides are pinned. That can leave one cell's modulus a fifth too high. The moduli are Voigt's averages, an upper bound. Neighbours are counted within 1.32 times the cation's usual distance to its three nearest anions, and their means are over the cations. The mean bond length averages each kind of bond's median. The formation energy is from the elements' crystals and molecules, whose runs had their own cutoff and k-meshes, with no correction. The electrons' responses are plain r²SCAN's. The spectrum is of independent electrons on a finer mesh, with the empty bands raised by HSE06's shift. Tauc's line is fitted where α is 30,000 to 200,000 per cm, and no gap is given where it ends well below the cells' lowest transitions. The index is at 633 nm, from ε∞ in a finite field, with that spectrum's dispersion.", "check_against_measurements": {"summary": "Against measurements on dense films and bulk glasses of oxides and oxynitrides, this method's mean error, and its root-mean-square error in a change, were: density 1% low and 5% (45 cases); Young's modulus 18% low and 21% (29 cases); index 1% high and 3% (34 cases); dielectric constant κ 3% low and 37% (76 cases); Tauc gap 13% low and 23% (31 cases, and 1 with no value). Over amorphous materials of all sorts, they were 1% high and 2% for 50 bond lengths, and 1% high and 13% for 53 coordination numbers. No formation energy or thermal conductivity was compared.", "properties": {"density": {"bar": "met", "least_change_taken_as_resolved": "12%"}, "Young's modulus": {"bar": "missed, with an error in a change of 21% (23% among films), against a bar of 11% and 64% for predicting no change", "least_change_taken_as_resolved": "26%"}, "refractive index": {"bar": "missed, with an error in a change of 4.1% among films, against a bar of 3.5% and 19% for predicting no change", "least_change_taken_as_resolved": "7%"}, "dielectric constant κ": {"bar": "missed, with an error in a change of 37% (45% among films), against a bar of 15% and 90% for predicting no change", "least_change_taken_as_resolved": "57%"}, "Tauc gap": {"bar": "missed, with an error in a change of 23%, against a bar of 9% and 39% for predicting no change", "least_change_taken_as_resolved": "26%"}, "mean bond length": {"bar": "missed, with an error in a change of 2.7% among films, against a bar of 2% and 22% for predicting no change", "least_change_taken_as_resolved": "4%"}, "mean coordination number": {"bar": "missed, with an error in a change of 13% (15% among films), against a bar of 10% and 69% for predicting no change", "least_change_taken_as_resolved": "17%"}}}, "atoms_in_the_cell": {"B": 7, "K": 5, "O": 65, "Si": 26}, "density_g_per_cm3": 2.052, "youngs_modulus_gpa": 35.123, "mean_coordination": 3.947, "mean_bond_length_angstrom": 1.777, "formation_energy_ev_per_atom": -2.829, "static_dielectric_constant": 4.164, "refractive_index": 1.437, "tauc_gap_ev": 6.909, "bulk_modulus_gpa": 18.49, "shear_modulus_gpa": 14.84, "electronic_dielectric_constant": 2.042, "hse06_gap_between_levels_at_gamma_ev": 5.462, "failures": [], "structure_from_the_learned_potential": {"cubic_cell_side_angstrom": 11.882, "positions_angstrom": {"B": [[3.937, 2.506, 7.194], [4.12, 3.799, 5.162], [11.089, 5.83, 2.602], [0.13, 3.131, 6.722], [3.355, 10.554, 3.293], [2.563, 8.259, 3.26], [1.848, 9.43, 11.123]], "K": [[9.26, 2.955, 8.778], [2.916, 7.734, 8.895], [6.485, 5.593, 10.862], [9.84, 8.181, 5.078], [6.939, 5.648, 6.749]], "O": [[6.071, 9.02, 2.338], [10.39, 2.964, 11.375], [6.798, 0.166, 10.843], [9.404, 11.722, 4.626], [8.839, 3.327, 1.655], [4.803, 4.43, 2.277], [1.464, 10.102, 6.424], [4.769, 7.134, 0.955], [8.626, 8.983, 2.612], [8.778, 10.436, 11.3], [3.513, 9.218, 3.021], [2.718, 10.115, 10.161], [11.361, 11.692, 1.371], [8.802, 1.121, 0.27], [11.159, 3.974, 6.154], [7.155, 4.192, 3.447], [4.678, 11.749, 9.471], [0.965, 3.819, 11.717], [3.743, 3.65, 6.459], [6.993, 0.842, 8.345], [5.451, 7.649, 9.038], [11.732, 2.376, 1.688], [2.497, 5.837, 0.299], [9.491, 3.398, 4.254], [11.266, 5.243, 3.809], [2.189, 4.019, 2.169], [6.698, 10.149, 8.919], [2.368, 10.931, 4.162], [11.646, 10.206, 4.429], [7.355, 11.121, 1.406], [5.174, 9.633, 10.931], [2.981, 2.214, 8.144], [9.98, 6.686, 2.452], [7.164, 10.852, 3.929], [1.112, 2.32, 6.168], [7.453, 6.982, 1.371], [5.877, 6.584, 3.332], [9.305, 5.789, 5.591], [7.469, 8.252, 10.558], [1.239, 0.317, 8.131], [0.776, 8.76, 10.321], [2.635, 8.416, 11.841], [3.602, 3.039, 4.147], [1.664, 8.392, 4.301], [10.003, 8.723, 9.729], [3.773, 11.798, 0.087], [1.325, 10.399, 0.18], [4.097, 11.471, 2.643], [1.85, 0.684, 1.969], [7.159, 0.796, 5.793], [5.046, 4.778, 4.904], [7.859, 3.463, 11.013], [11.56, 9.975, 8.182], [2.52, 7.217, 2.415], [3.975, 2.059, 1.654], [7.823, 1.575, 3.375], [7.248, 3.178, 7.1], [0.56, 1.178, 11.333], [11.192, 10.951, 10.556], [11.729, 0.855, 3.812], [0.199, 2.89, 8.128], [9.547, 8.063, 0.272], [4.98, 1.69, 6.959], [0.098, 5.646, 1.574], [11.323, 11.868, 6.345]], "Si": [[0.466, 11.055, 7.311], [3.607, 3.357, 2.538], [1.412, 4.846, 1.007], [6.117, 8.862, 9.787], [5.77, 4.975, 3.455], [7.945, 11.682, 0.01], [11.392, 9.564, 9.742], [1.322, 9.894, 4.83], [5.996, 7.46, 1.971], [1.469, 1.872, 7.741], [8.342, 3.109, 3.167], [3.12, 7.228, 0.87], [4.066, 10.833, 10.679], [8.929, 7.643, 1.684], [6.631, 1.75, 7.024], [8.906, 8.888, 10.908], [7.862, 0.356, 4.441], [10.221, 4.675, 4.983], [10.985, 11.69, 4.773], [7.318, 10.02, 2.557], [0.272, 0.928, 2.263], [8.852, 2.765, 0.106], [11.838, 2.573, 0.062], [0.194, 11.505, 11.783], [3.408, 0.549, 1.517], [6.305, 11.681, 9.341]]}}, "structure_relaxed_by_dft": {"cubic_cell_side_angstrom": 11.821, "positions_angstrom": {"B": [[3.912, 2.502, 7.191], [4.115, 3.774, 5.144], [11.066, 5.788, 2.597], [0.136, 3.121, 6.724], [3.358, 10.492, 3.242], [2.57, 8.189, 3.256], [1.813, 9.362, 11.091]], "K": [[9.236, 3.018, 8.696], [2.807, 7.632, 8.84], [6.273, 5.459, 10.877], [9.753, 8.161, 5.022], [6.919, 5.679, 6.78]], "O": [[6.058, 9.001, 2.266], [10.333, 3.011, 11.282], [6.725, 0.156, 10.792], [9.364, 11.721, 4.579], [8.791, 3.304, 1.624], [4.799, 4.438, 2.269], [1.481, 10.08, 6.387], [4.771, 7.088, 0.927], [8.605, 8.95, 2.582], [8.691, 10.349, 11.233], [3.514, 9.15, 2.988], [2.657, 10.046, 10.092], [11.296, 11.652, 1.394], [8.806, 1.113, 0.193], [11.094, 3.946, 6.152], [7.153, 4.231, 3.426], [4.636, 11.658, 9.366], [0.991, 3.792, 11.614], [3.704, 3.627, 6.433], [6.976, 0.829, 8.308], [5.362, 7.589, 8.984], [11.663, 2.397, 1.66], [2.517, 5.791, 0.274], [9.461, 3.359, 4.222], [11.251, 5.194, 3.802], [2.194, 3.979, 2.147], [6.671, 10.062, 8.871], [2.362, 10.88, 4.101], [11.586, 10.175, 4.397], [7.354, 11.129, 1.421], [5.124, 9.58, 10.873], [2.972, 2.236, 8.172], [9.962, 6.655, 2.465], [7.13, 10.786, 3.923], [1.124, 2.294, 6.187], [7.436, 6.915, 1.388], [5.828, 6.601, 3.341], [9.253, 5.759, 5.549], [7.387, 8.157, 10.523], [1.227, 0.311, 8.145], [0.729, 8.668, 10.323], [2.624, 8.378, 11.811], [3.62, 3.009, 4.121], [1.664, 8.345, 4.29], [9.911, 8.648, 9.653], [3.727, 11.759, 0.037], [1.299, 10.343, 0.203], [4.106, 11.405, 2.587], [1.859, 0.728, 1.946], [7.11, 0.791, 5.768], [5.038, 4.763, 4.904], [7.778, 3.441, 10.927], [11.522, 9.89, 8.151], [2.541, 7.128, 2.425], [4.016, 2.058, 1.619], [7.729, 1.591, 3.348], [7.207, 3.182, 7.059], [0.52, 1.168, 11.25], [11.096, 10.869, 10.516], [11.711, 0.894, 3.82], [0.211, 2.898, 8.149], [9.515, 7.997, 0.258], [4.951, 1.683, 6.952], [0.116, 5.604, 1.552], [11.259, 11.809, 6.337]], "Si": [[0.471, 10.992, 7.297], [3.621, 3.339, 2.514], [1.425, 4.81, 0.981], [6.053, 8.783, 9.74], [5.756, 4.989, 3.457], [7.907, 11.63, 11.812], [11.307, 9.478, 9.704], [1.323, 9.855, 4.797], [5.981, 7.433, 1.952], [1.465, 1.865, 7.771], [8.298, 3.105, 3.138], [3.122, 7.177, 0.872], [4.012, 10.768, 10.589], [8.911, 7.59, 1.681], [6.599, 1.744, 6.997], [8.828, 8.801, 10.846], [7.808, 0.369, 4.411], [10.18, 4.64, 4.957], [10.939, 11.663, 4.755], [7.301, 9.99, 2.533], [0.285, 0.962, 2.261], [8.8, 2.761, 0.07], [11.768, 2.578, 0.03], [0.164, 11.442, 11.735], [3.411, 0.561, 1.481], [6.268, 11.6, 9.281]]}}, "run_times": ["melt and quench on the learned potential PET-MAD-S 1.6 (with VASP's single points, to correct its pressure), 6 runs (97 to 103 atoms): 3,083 to 6,621 s each on 4 vCPUs (AMD EPYC, Intel Xeon).", "r²SCAN+rVV10 relaxation in VASP, 6 runs (97 to 103 atoms): 644 to 1,816 s each on 16 vCPUs (AMD EPYC, Intel Xeon).", "r²SCAN response to a field in VASP, 4 runs (99 to 103 atoms): 1,399 to 2,170 s each on 16 vCPUs (AMD EPYC).", "r²SCAN response to a field in VASP (again, by damped steps, as the Born charges had missed their sum rule), 3 runs (99 to 103 atoms): 1,610 to 2,695 s each on 16 vCPUs (AMD EPYC, Intel Xeon).", "r²SCAN+rVV10 force constants in VASP, 4 runs (99 to 103 atoms): 565 to 965 s each on 16 vCPUs (AMD EPYC, Intel Xeon).", "r²SCAN+rVV10 elastic constants in VASP, 6 runs (97 to 103 atoms): 777 to 1,442 s each on 16 vCPUs (AMD EPYC, Intel Xeon).", "HSE06 levels in VASP, 4 runs (99 to 103 atoms): 167 to 363 s each on 16 vCPUs (AMD EPYC, Intel Xeon).", "r²SCAN optical spectrum in VASP, 4 runs (99 to 103 atoms): 369 to 1,065 s each on 16 vCPUs (AMD EPYC, Intel Xeon)."]}